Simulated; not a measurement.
{"formula": "Na2LiAlF6", "space_group": "P2_1/c", "property": "band gap under pressure", "method": {"name": "r²SCAN, from cells of slightly less and more volume with the shape and atoms relaxed, at 0 K", "program": "dft", "known_error": "In our tests of r²SCAN on nine mostly stiff crystals without moments, the gap's dE/d ln V was on average 1.0 eV from the measured one and its dE/dP 7 meV per GPa, though a soft crystal's error per GPa can be many times that."}, "notes": ["The remaining notes are on the crystal's structure and ground state.", "The gap of a halide in r²SCAN is typically 25 to 35% too narrow, by our tests."], "caution": "The crystal's structure or ground state is in some doubt; see the notes after the results.", "values": {"gap_slope_with_pressure_meV_per_GPa": 103, "gap_slope_with_log_volume_eV": -6.78, "least_direct_gap_slope_with_log_volume_eV": -6.79, "hydrostatic_bulk_modulus_GPa": 66.0}, "structure": {"cell": {"a": 5.222, "b": 5.338, "c": 9.063, "beta": 125.05}, "sites": [["Na", "4e", 0.239, 0.0468, 0.7497], ["Li", "2a", 0, 0, 0], ["Al", "2d", 0.5, 0, 0.5], ["F", "4e", 0.1816, 0.1935, 0.4605], ["F", "4e", 0.2674, 0.7225, 0.457], ["F", "4e", 0.3432, 0.0217, 0.2636]], "relaxed_in": "r²SCAN", "starting_structure": "a measured one from the Crystallography Open Database"}, "ground_state": {"method": "r²SCAN", "program": "dft", "energy_above_hull_meV_per_atom": 0, "band_gap_eV": 8.56, "magnetic_order": "none"}, "notes_on_the_results": {"notes": ["With 2% less and more volume (steps of 0.02 in ln V), and the shape and atoms relaxed, the pressure changes by +1.38 and −1.26 GPa, which is a bulk modulus of 66.0 GPa. Each 1% of volume changes a by 0.33%, b by 0.33% and c by 0.35%, and the angles too.", "The r²SCAN gap changes by +137 meV when squeezed and by −134 meV when stretched, so dE/d ln V is −6.78 eV and dE/dP is 102.7 meV per GPa.", "The gap stays direct, so the least direct gap has nearly the same slope.", "The remaining notes are on the crystal's structure and ground state.", "Learned potentials relaxed some other structures of this formula and put them higher, and DFT didn't calculate them, so one may still be lower."]}, "run_times": {"this_property": ["r²SCAN relaxation in a fixed cell, 7 runs (20 atoms, 200 k-points): from 12 s (2 steps) to 22 s (4 steps) on 16 vCPUs (AMD EPYC), summing to 2.0 min.", "r²SCAN single point with band energies, 3 runs (20 atoms, 48 k-points): from 7 s (bands at 54 k-points) to 10 s (bands at 55 k-points) on 16 vCPUs (AMD EPYC), summing to 26 s.", "Together these used 39 vCPU-minutes."]}}